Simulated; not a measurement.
{"formula": "C13H9N5O2", "space_group": "P-1", "property": "band gap", "method": {"name": "HSE06, without phonons or spin–orbit coupling, but for the values that name the coupling", "program": "dft", "known_error": ""}, "notes": ["HSE06's band edges were sought on its k-mesh, at points where the ground state's bands lie at or near their edges, and where its own levels pointed to a narrower gap. So a place that symmetry doesn't fix is usually taken from those bands, and is only rough.", "Coordinates of k are in the reciprocal axes of the conventional cell."], "structure": {"cell": {"a": 6.396, "b": 6.308, "c": 13.974, "alpha": 96.93, "beta": 91.27, "gamma": 98.9}, "sites": [["C", "2i", 0.0169, 0.2052, 0.4154], ["C", "2i", 0.0282, 0.2412, 0.2474], ["C", "2i", 0.1246, 0.1959, 0.3306], ["C", "2i", 0.173, 0.7019, 0.7537], ["C", "2i", 0.1853, 0.7387, 0.5849], ["C", "2i", 0.2245, 0.7287, 0.4074], ["C", "2i", 0.235, 0.724, 0.1055], ["C", "2i", 0.2797, 0.6897, 0.6688], ["C", "2i", 0.3872, 0.223, 0.8928], ["C", "2i", 0.388, 0.2259, 0.7937], ["C", "2i", 0.4036, 0.7458, 0.354], ["C", "2i", 0.4173, 0.7477, 0.2502], ["C", "2i", 0.4208, 0.7508, 0.0554], ["H", "2i", 0.0913, 0.1689, 0.4805], ["H", "2i", 0.059, 0.7099, 0.3864], ["H", "2i", 0.0826, 0.702, 0.067], ["H", "2i", 0.2436, 0.6653, 0.8195], ["H", "2i", 0.2401, 0.1993, 0.93], ["H", "2i", 0.2801, 0.1499, 0.3292], ["H", "2i", 0.2417, 0.2071, 0.7506], ["H", "2i", 0.4341, 0.6412, 0.6674], ["H", "2i", 0.4161, 0.7529, 0.9781], ["O", "2i", 0.0403, 0.2155, 0.0822], ["O", "2i", 0.3351, 0.2351, 0.1649], ["N", "2i", 0.1428, 0.2298, 0.1587], ["N", "2i", 0.2306, 0.7237, 0.2007], ["N", "2i", 0.2978, 0.7354, 0.4993], ["N", "2i", 0.4247, 0.2377, 0.5839], ["N", "2i", 0.4877, 0.2441, 0.4966]], "relaxed_in": "r²SCAN+rVV10", "starting_structure": "a measured one from the Crystallography Open Database"}, "values": {"band_gap_eV": 2.94, "gap_type": "indirect", "valence_top_at": "near k = (0.19, 0.1, 0.29)", "conduction_bottom_at": "zone-boundary point k = (0, 0.5, 0)", "least_direct_gap_eV": 3.0, "least_direct_gap_at": "Γ", "band_gap_with_spin_orbit_eV": 2.94}, "ground_state": {"method": "r²SCAN+rVV10", "program": "dft", "energy_above_hull_meV_per_atom": 373, "band_gap_eV": 2.2, "magnetic_order": "none"}, "notes_on_the_results": {"notes": ["Spin–orbit coupling doesn't change the gap in r²SCAN on this structure, and so is taken not to change HSE06's.", "The remaining notes are on the crystal's structure and ground state.", "Its volume ends 6% smaller than in the measured structure from which it began. The calculation leaves out thermal and zero-point expansion."]}, "run_times": {"this_property": ["HSE06 single point with band energies (58 atoms, 18 k-points, bands at 7 k-points): 31 s on 32 vCPUs (Intel Xeon).", "r²SCAN single point, 2 runs (58 atoms): 9 s (18 k-points) and 32 s (72 k-points) on 16 vCPUs (Intel Xeon).", "r²SCAN single point with band energies, 3 runs (58 atoms, 18 k-points): from 18 s (bands at 61 k-points) to 33 s (bands at 79 k-points) on 16 vCPUs (Intel Xeon), summing to 70 s.", "r²SCAN+SOC single point with band energies (58 atoms, 18 k-points, with a search for the band edges over many further k-points): 20 s on 16 vCPUs (AMD EPYC).", "Together these used 51 vCPU-minutes.", "Of these, the runs added for a study of the band edges with spin–orbit coupling (methods run: r²SCAN, r²SCAN+SOC) used 35 vCPU-minutes.", "A calculation may also rest on runs that weren't added for it."]}}